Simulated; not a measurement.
{"formula": "Na2SnH2F8", "space_group": "C2/m", "property": "refractive index and optical absorption", "method": {"name": "r²SCAN by independent particles, moved to HSE06's gap, without excitons, local fields, phonons or spin–orbit coupling", "program": "dft", "known_error": "In our tests on 54 crystals with direct gaps over 1.2 eV, it missed the refractive index measured below the gap by 3% on average, while Abbe numbers were about a quarter too high, and absorption near the edge was often only half the measured."}, "notes": ["The onsets rest on HSE06's gap, which is too narrow in such halides, and leave out excitons, which lower a real edge and so take back part of that error. In our tests on five, that gap lay from 1.5 eV under the measured edge of absorption to 0.3 above it.", "The remaining notes are on the crystal's structure and ground state.", "The gap of a halide in r²SCAN is typically 25 to 35% too narrow, by our tests."], "values": {"refractive_index_at_long_wavelengths": 1.39, "electronic_permittivity": 1.92, "refractive_index_at_589_nm": 1.39, "refractive_index_at_589_nm_by_polarisation": {"along b": 1.38, "at 40° from c": 1.38, "at 16° from a": 1.41}, "birefringence_at_long_wavelengths": 0.026, "birefringence_at_589_nm": 0.026, "abbe_number": 96, "onset_of_direct_absorption_at_1_per_μm_eV": 8.11, "onset_above_band_gap_eV": 0.31, "onset_of_direct_absorption_at_10_per_μm_eV": 8.59, "direct_absorption_at_589_nm_per_μm": 0, "efficiency_of_an_ideal_solar_cell_0.5_μm_thick_by_direct_absorption_percent": 0.0}, "structure": {"cell": {"a": 7.354, "b": 8.196, "c": 5.535, "beta": 114.39}, "sites": [["Na", "4g", 0, 0.2701, 0], ["Sn", "2c", 0, 0, 0.5], ["H", "4i", 0.3555, 0, 0.2736], ["F", "4i", 0.1513, 0, 0.2718], ["F", "4i", 0.4725, 0, 0.2369], ["F", "8j", 0.1664, 0.1704, 0.7393]], "relaxed_in": "r²SCAN", "starting_structure": "a guess, made by putting other elements into another crystal's structure, and relaxing or resizing it with learned potentials"}, "ground_state": {"method": "r²SCAN", "program": "dft", "energy_above_hull_meV_per_atom": 0, "magnetic_order": "none"}, "notes_on_the_results": {"notes": ["Every transition is moved up by 1.48 eV, which makes the least direct gap 7.85 eV, as in HSE06. The band gap in HSE06 is 7.80 eV, and without phonons nothing is absorbed between the two.", "The transition across r²SCAN's least direct gap, at Γ, is forbidden or nearly so: its Kane energy 2|p|²/m is under 0.01 eV. The first transition at that point whose mean Kane energy is 1 eV or more lies 0.26 eV higher.", "Some polarisation reaches 1 per μm at 8.10 eV, and at 8.31 eV all of them do, a spread of 0.21 eV. The first polarisation lies at 54° from c and the last at 29° from a, 89° apart.", "Up to 15 eV, the mean ε₂, smoothed by 0.1 eV, has peaks of 1.3 at 9.5 eV, 1.5 at 11.6 eV, 1.1 at 12.5 eV and 1.3 at 14.0 eV."]}, "run_times": {"this_property": ["HSE06 single point with band energies (13 atoms, 36 k-points, bands at 4 k-points): 14 s on 16 vCPUs (AMD EPYC).", "r²SCAN single point with independent-particle optics (13 atoms, 5×5×5 k-mesh, 83 bands, k·p interpolation between the k-points): 25 s on 4 vCPUs (AMD EPYC).", "r²SCAN single point with independent-particle optics (13 atoms, 5×5×5 k-mesh, 1 k-point for the optics, 26 empty bands): 10 s on 4 vCPUs (AMD EPYC).", "Together these used 6.1 vCPU-minutes."]}}